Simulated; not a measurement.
{"formula": "ZnGa2Se4", "space_group": "I-4", "property": "formation and cohesive energy", "units": {"formation energy": "eV per atom", "cohesive energy": "eV per atom"}, "notes": ["These energies are for 0 K, without zero-point motion, and without spin–orbit coupling unless their method names it.", "The starting structure is a calculated one from the Materials Project, with 7 atoms in the primitive cell.", "A method without structure_from relaxed the crystal itself. Its time sums all of its runs on this crystal, with any search of magnetic orders. A method with structure_from starts from that ground state, whose runs its time leaves out, and so does one with relaxed_again_from, which then relaxes the crystal by its own method. Runs on elements and free atoms, which many crystals share, are mostly left out too. Machines differ, so like runs' times can differ severalfold. K-points are counted before symmetry."], "calculated": {"the local density approximation": [{"method": "LDA", "program": "our DFT code", "notes": ["Its PAW files were made for PBE, and in tests two programs' LDA formation energies typically differed by 0.01 eV per atom, and by 0.02 in oxides."], "values": {"formation energy": -0.611}, "vCPU_hours": 0.039, "longest_run": "Our DFT code, LDA single point (7 atoms, 245 k-points): 11 s on 4 vCPUs (Intel Xeon)"}], "GGAs": [{"method": "AM05", "program": "VASP 6.6.1", "values": {"formation energy": -0.626}}, {"method": "BLYP", "program": "our DFT code", "values": {"formation energy": -0.665}, "vCPU_hours": 0.04, "longest_run": "Our DFT code, BLYP single point (7 atoms, 200 k-points): 12 s on 4 vCPUs (Intel Xeon)"}, {"method": "PBE", "program": "VASP 6.6.1", "values": {"formation energy": -0.644}}, {"method": "PBE", "program": "our DFT code", "values": {"formation energy": -0.648}, "vCPU_hours": 0.031, "longest_run": "Our DFT code, PBE single point (7 atoms, 4×4×4 k-mesh, spin-polarised): 6 s on 4 vCPUs (AMD EPYC)"}, {"method": "PBEsol", "program": "our DFT code", "values": {"formation energy": -0.619}, "vCPU_hours": 0.036, "longest_run": "Our DFT code, PBEsol single point (7 atoms, 4×4×4 k-mesh, spin-polarised): 10 s on 4 vCPUs (Intel Xeon)"}, {"method": "PBEsol", "program": "VASP 6.6.1", "values": {"formation energy": -0.615}}, {"method": "revPBE", "program": "our DFT code", "values": {"formation energy": -0.62}, "vCPU_hours": 0.032, "longest_run": "Our DFT code, revPBE relaxation (7 atoms, 4×4×4 k-mesh, 6 steps): 7 s on 4 vCPUs (AMD EPYC)"}, {"method": "RPBE", "program": "our DFT code", "values": {"formation energy": -0.615}, "vCPU_hours": 0.032, "longest_run": "Our DFT code, RPBE relaxation (7 atoms, 4×4×4 k-mesh, 6 steps): 7 s on 4 vCPUs (AMD EPYC)"}], "GGAs with dispersion forces": [{"method": "BEEF-vdW", "program": "VASP 6.6.1", "values": {"formation energy": -0.652}}, {"method": "optB86b-vdW", "program": "VASP 6.6.1", "values": {"formation energy": -0.624}}, {"method": "optB88-vdW", "program": "VASP 6.6.1", "values": {"formation energy": -0.645}}, {"method": "PBE+D3", "program": "our DFT code", "values": {"formation energy": -0.624}, "vCPU_hours": 0.033, "longest_run": "Our DFT code, PBE+D3 single point with band energies (7 atoms, 4×4×4 k-mesh, bands at 80 k-points): 7 s on 4 vCPUs (AMD EPYC)"}, {"method": "rev-vdW-DF2", "program": "VASP 6.6.1", "values": {"formation energy": -0.625}}, {"method": "revPBE+D3", "program": "our DFT code", "values": {"formation energy": -0.611}, "vCPU_hours": 0.033, "longest_run": "Our DFT code, revPBE+D3 single point (7 atoms, 245 k-points): 7 s on 4 vCPUs (AMD EPYC)"}, {"method": "rVV10", "program": "VASP 6.6.1", "values": {"formation energy": -0.613}}, {"method": "vdW-DF-cx", "program": "VASP 6.6.1", "values": {"formation energy": -0.609}}, {"method": "vdW-DF2", "program": "VASP 6.6.1", "values": {"formation energy": -0.64}}, {"method": "vdW-DF3-opt2", "program": "VASP 6.6.1", "values": {"formation energy": -0.619}}], "meta-GGAs": [{"method": "LAK", "program": "VASP 6.6.1", "values": {"formation energy": -0.802}}, {"method": "MS2", "program": "VASP 6.6.1", "values": {"formation energy": -0.639}}, {"method": "OFR2", "program": "VASP 6.6.1", "notes": ["In our tests this functional took one or more elements, which it isn't run on, to energies that seem too low by over 0.1 eV per atom. A compound could do the same."], "values": {"formation energy": -0.685}}, {"method": "revTPSS", "program": "VASP 6.6.1", "notes": ["In our tests this functional took one or more elements, which it isn't run on, to energies that seem too low by over 0.1 eV per atom. A compound could do the same."], "values": {"formation energy": -0.622}}, {"method": "r²SCAN", "program": "our DFT code", "values": {"formation energy": -0.772, "cohesive energy": 3.24}, "vCPU_hours": 0.064, "longest_run": "Our DFT code, r²SCAN single point with band energies (7 atoms, 4×4×4 k-mesh, bands at 80 k-points): 13 s on 4 vCPUs (AMD EPYC)"}, {"method": "r²SCAN", "program": "VASP 6.6.1", "values": {"formation energy": -0.768, "cohesive energy": 3.23}}, {"method": "r²SCAN", "program": "ABINIT 10.8.3", "values": {"formation energy": -0.772}}, {"method": "r²SCAN+D3", "program": "our DFT code", "values": {"formation energy": -0.765}, "vCPU_hours": 0.042, "longest_run": "Our DFT code, r²SCAN+D3 single point with band energies (7 atoms, 4×4×4 k-mesh, bands at 80 k-points): 10 s on 4 vCPUs (AMD EPYC)"}, {"method": "r²SCAN+D4", "program": "our DFT code", "values": {"formation energy": -0.768}, "vCPU_hours": 0.053, "longest_run": "Our DFT code, r²SCAN+D4 relaxation (7 atoms, 4×4×4 k-mesh, 5 steps): 14 s on 4 vCPUs (Intel Xeon)"}, {"method": "r²SCAN+rVV10", "program": "our DFT code", "values": {"formation energy": -0.76, "cohesive energy": 3.41}, "vCPU_hours": 0.056, "longest_run": "Our DFT code, r²SCAN+rVV10 single point with band energies (7 atoms, 4×4×4 k-mesh, bands at 80 k-points): 15 s on 4 vCPUs (Intel Xeon 6975P-C)"}, {"method": "r²SCAN-L", "program": "VASP 6.6.1", "notes": ["In our tests this functional took one or more elements, which it isn't run on, to energies that seem too low by over 0.1 eV per atom. A compound could do the same."], "values": {"formation energy": -0.724}}, {"method": "SCAN", "program": "VASP 6.6.1", "values": {"formation energy": -0.698}}], "hybrid functionals": [{"method": "B3LYP", "program": "our DFT code", "values": {"formation energy": -0.791}, "vCPU_hours": 0.34, "longest_run": "Our DFT code, B3LYP single point with band energies (7 atoms, 4×4×4 k-mesh, bands at 1 k-point): 39 s on 16 vCPUs (AMD EPYC)"}, {"method": "HSE06", "program": "our DFT code", "values": {"formation energy": -0.777}, "vCPU_hours": 0.44, "longest_run": "Our DFT code, HSE06 single point (7 atoms, 4×4×4 k-mesh): 46 s on 16 vCPUs (Intel Xeon)"}, {"method": "HSE06", "program": "VASP 6.6.1", "values": {"formation energy": -0.773}}, {"method": "HSE06+D3", "program": "our DFT code", "values": {"formation energy": -0.766}, "vCPU_hours": 0.36, "longest_run": "Our DFT code, HSE06 single point with band energies (7 atoms, 75 k-points, bands at 3 k-points): 46 s on 16 vCPUs (Intel Xeon)"}, {"method": "HSEsol", "program": "our DFT code", "values": {"formation energy": -0.774}, "vCPU_hours": 0.57, "longest_run": "Our DFT code, HSEsol relaxation (7 atoms, 32 k-points, 5 steps): 92 s on 16 vCPUs (Intel Xeon)"}, {"method": "PBE0", "program": "our DFT code", "values": {"formation energy": -0.788}, "vCPU_hours": 0.18, "longest_run": "Our DFT code, PBE0 relaxation (7 atoms, 32 k-points, 4 steps): 16 s on 16 vCPUs (AMD EPYC)"}, {"method": "r²SCAN0", "program": "our DFT code", "values": {"formation energy": -0.868}, "vCPU_hours": 0.31, "longest_run": "Our DFT code, r²SCAN0 single point with band energies (7 atoms, 4×4×4 k-mesh, bands at 2 k-points): 33 s on 16 vCPUs (AMD EPYC)"}, {"method": "r²SCANh", "program": "our DFT code", "values": {"formation energy": -0.813}, "vCPU_hours": 0.39, "longest_run": "Our DFT code, r²SCANh single point with band energies (7 atoms, 4×4×4 k-mesh, bands at 2 k-points): 40 s on 16 vCPUs (Intel Xeon)"}]}}